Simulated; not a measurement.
{"formula": "Y6NiI10", "space_group": "P-1", "property": "orbital make-up of the electronic states", "method": {"name": "r²SCAN+rVV10, with Löwdin's projections of the states", "program": "our DFT code", "known_error": "In our tests on 61 crystals, our DFT code and VASP agreed within 0.05 eV on a centre and 1 point on a share nine times in ten, but another choice of orbitals often changes a share by 10 to 60% of itself, and typically moves a centre by 0.1 eV, or by 0.3 for an early metal's d and 0.7 for a metal's p."}, "notes": ["Our DFT code projects the states on free atoms' orbitals, made orthogonal by Löwdin's method, and our own script averages over energy, so counts and shares are approximate.", "A shell's centre is the mean energy of the middle 80% of its filled states, over all its element's atoms, and its marks are the means around their 10% and 90% points. Its count includes its share of the bonds, so a formally empty shell has one too.", "Energies are from the valence-band top, and states are counted down to −12 eV, or −17 for Y 4d and I 5p. A shell may have gaps between its marks, so its centre is a mean and needn't be a level. Weight in a distant band can pull a mark far out, and the centre too.", "The shares of the highest filled and the lowest empty state are means over any states that are degenerate with them. Those within 0.3 eV can differ, since a flatter band nearby can outweigh that state.", "The rest of the states lies in shells that aren't named, such as most elements' outer s, or in no orbital, as between the atoms. Most metals' empty p shells aren't projected on, so their neighbours' counts and shares take in part of that weight.", "The d shell of Y is wide enough to take in part of the neighbours' states, so its weight in the filled states can be too high.", "These states are calculated without spin–orbit coupling, which would split I 5p."], "caution": "The crystal's structure or ground state is in some doubt; see the notes after the results.", "values": {"filled_shells": {"Y 4d": {"electrons_per_atom": 2.0, "centre_eV": -2.63, "lower_mark_eV": null, "upper_mark_eV": -0.2}, "Ni 3d": {"electrons_per_atom": 8.6, "centre_eV": -2.27, "lower_mark_eV": -2.4, "upper_mark_eV": -2.2}, "I 5p": {"electrons_per_atom": 5.3, "centre_eV": -3.99, "lower_mark_eV": -5.3, "upper_mark_eV": -2.8}}, "shares_within_0.3_eV_of_the_valence_band_top_percent": {"Y 4d": 70, "I 5p": 9, "the rest": 20}, "shares_within_0.3_eV_of_the_conduction_band_bottom_percent": {"Y 4d": 76, "Ni 3d": 14, "I 5p": 5, "the rest": 6}, "shares_of_the_highest_filled_state_percent": {"Y 4d": 69, "I 5p": 11, "the rest": 20}, "shares_of_the_lowest_empty_state_percent": {"Y 4d": 76, "Ni 3d": 16, "I 5p": 3, "the rest": 6}}, "structure": {"cell": {"a": 7.572, "b": 9.507, "c": 9.516, "alpha": 107.5, "beta": 97.12, "gamma": 105.09}, "sites": [["Y", "2i", 0.0284, 0.7153, 0.9142], ["Y", "2i", 0.1125, 0.0387, 0.7597], ["Y", "2i", 0.3475, 0.1246, 0.1645], ["Ni", "1a", 0, 0, 0], ["I", "2i", 0.0875, 0.3737, 0.8141], ["I", "2i", 0.2157, 0.7342, 0.6438], ["I", "2i", 0.2688, 0.0907, 0.4683], ["I", "2i", 0.3632, 0.4612, 0.2773], ["I", "2i", 0.4516, 0.8101, 0.0948]], "relaxed_in": "r²SCAN+rVV10", "starting_structure": "a measured one from the Crystallography Open Database"}, "ground_state": {"method": "r²SCAN+rVV10", "program": "our DFT code", "energy_above_hull_meV_per_atom": 0, "magnetic_order": "none"}, "notes_on_the_results": {"notes": ["Part of Y 4d lies far down, among the s bands, which pull its lower mark down to −8.3 eV, so that isn't given as a value.", "The remaining notes are on the crystal's structure and ground state.", "At its size, the gap in r²SCAN+rVV10 is typically 20 to 40% too narrow, by our tests, and can be under half the real one."]}, "run_times": {"this_property": ["Our DFT code, r²SCAN+rVV10 single point with density of states (17 atoms, 4×4×4 k-mesh, 392-point k-mesh for the density of states): 2.8 min on 16 vCPUs (AMD EPYC)."]}}